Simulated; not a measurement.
{"formula": "KAg2RhF6", "space_group": "R-3", "property": "spin–orbit splittings at the band edges", "method": {"name": "r²SCAN with spin–orbit coupling", "program": "dft", "known_error": "In our tests on 11 semiconductors with no atom heavier than tellurium, r²SCAN's split-off energies were typically 5% under the measured ones (in Carrier and Wei, arXiv:cond-mat/0403409), while its gaps are usually too narrow, and its spin splittings have had only one test against measurement (Sakano et al., arXiv:1205.3005)."}, "notes": ["The bands, and so the gap, were made self-consistent with spin–orbit coupling, with no atom moved.", "The crystal has an inversion, which with time reversal keeps every level twofold, so no band's spins are split.", "Coordinates of k are in the reciprocal axes of the conventional cell.", "The remaining notes are on the crystal's structure and ground state.", "r²SCAN puts Cu's and Ag's filled d levels too high, so such a compound's gap is typically 1 to 2 eV too narrow, and can close."], "caution": "Some of these results are doubtful; see the notes after them.", "structure": {"cell": {"a": 6.153, "c": 14.189}, "sites": [["K", "3a", 0, 0, 0], ["Ag", "6c", 0, 0, 0.2678], ["Rh", "3b", 0, 0, 0.5], ["F", "18f", 0.0061, 0.267, 0.5804]], "relaxed_in": "r²SCAN", "starting_structure": "a calculated one from the Alexandria database"}, "values": {"r²SCAN_gap_without_the_coupling_eV": 2.11, "r²SCAN_gap_with_the_coupling_eV": 2.06, "valence_top_at": "zone-boundary point k = (0, 0.5, 1)", "conduction_bottom_at": "Γ", "valence_spin_splitting_meV": 0, "valence_spin_splitting_coefficient_α_eV_Å": 0, "conduction_spin_splitting_meV": 0, "conduction_spin_splitting_coefficient_α_eV_Å": 0}, "ground_state": {"method": "r²SCAN", "program": "dft", "energy_above_hull_meV_per_atom": 31, "magnetic_order": "none"}, "notes_on_the_results": {"notes": ["Without the coupling, the valence edge at the zone-boundary point k = (0, 0.5, 1) has three levels within 272 meV. With it, the second pair of levels there lies 227 meV lower than the first, and the third 361 meV lower. The closest fit to one threefold level has a split-off energy of 209 meV, with the reverse of the coupling's sign in p orbitals. That doesn't count as a value, since unrelated levels can fit an energy so far under their spread by chance.", "Without the coupling, the conduction edge isn't a threefold level that lies clear of the other bands, so it gets no split-off energy."]}, "run_times": {"this_property": ["r²SCAN+SOC single point with band energies (10 atoms, 4×4×4 k-mesh, with a search for the band edges over many further k-points): 4 s on 16 vCPUs (AMD EPYC)."]}}